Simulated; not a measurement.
{"formula": "BaRhZn2Ga", "space_group": "P4/mmm", "property": "optical response and colour of a metal", "method": {"name": "r²SCAN", "program": "dft", "known_error": "In our tests on 21 metals, its reflectance near 633 nm missed the measured one by 4 percentage points in the median, but by 19 to 28 in copper, TiN and AuAl₂, and in an earlier test by 38 in VN."}, "notes": ["The spectrum is that of independent particles, without local fields or spin–orbit coupling. The free electrons' damping isn't calculated, but taken as 0.1 eV. The transitions between bands are smeared by 0.1 eV, and their lifetimes, which would smooth peaks and dips, are left out.", "A reflectance is a flat surface's at normal incidence, and the colour is that of its mirror reflection in daylight. They and ε are means over polarisations. The film is free-standing and has that mean ε, and the sunlight is AM1.5G. The sphere is far smaller than the wavelength, and a value for a range is a mean over photon energy.", "The lowest plasmon is taken as the first energy at which ε₁ rises through zero with an ε₂ under 2, or under 5 if that zero is sharp. The strongest peak of energy loss can lie far higher. Over 8 eV ε₁ often grazes zero, so the plasmon can be many eV wide, and another zero could have counted. Its energy hasn't been tested against measurement."], "structure": {"cell": {"a": 4.896, "c": 4.759}, "sites": [["Ba", "1a", 0, 0, 0], ["Rh", "1d", 0.5, 0.5, 0.5], ["Zn", "2e", 0, 0.5, 0.5], ["Ga", "1c", 0.5, 0.5, 0]], "relaxed_in": "r²SCAN", "starting_structure": "a calculated one from the Alexandria database"}, "values": {"unscreened_plasma_energy_of_free_electrons_eV": 3.0, "least_unscreened_plasma_energy_over_polarisations_eV": 2.82, "polarisation_of_plasmon_and_onset": "along c", "lowest_plasmon_eV": 11.99, "interband_onset_eV": null, "reflectance_percent": {"450 nm": 49, "550 nm": 43, "633 nm": 41, "650 nm": 41}, "permittivity_at_633_nm": {"ε1": 12, "ε2": 13}, "interband_ε2": {"0.5 eV": 4.6, "0.75 eV": 6.3, "1 eV": 8.4, "1.25 eV": 8.3, "1.5 eV": 6.6, "2 eV": 13, "3 eV": 16, "5 eV": 6.9}, "colour_CIELAB": {"L*": 72, "a*": 1, "b*": -7, "C*": 7}, "sunlight_absorbed_by_an_opaque_piece_percent": 58, "daylight_through_a_10_nm_film_percent": 28, "width_of_hyperbolic_range_eV": 0.0, "absorption_of_a_small_sphere_in_water_um2_per_um3": {"400 to 700 nm": 11, "700 to 1350 nm": 5.2}, "mean_interband_ε2_from_800_to_2500_nm": 7.0}, "ground_state": {"method": "r²SCAN", "program": "dft", "energy_above_hull_meV_per_atom": 13, "magnetic_order": "none"}, "notes_on_the_results": {"notes": ["The free electrons' plasma energy is 3.00 eV (2.8 across c and 3.3 along c). The plasmon is given for light polarised along c, where the crystal conducts best. That polarisation's ε₁ first rises through zero at 0.69 eV, but with an ε₂ of 14 that is too damped to count as a plasmon. The lowest zero that is sharp, or has little loss, is the plasmon at 11.99 eV.", "Up to 8 eV, the mean ε₂ of the transitions between bands has local peaks of 8.2 at 1.0 eV and 19 at 2.8 eV. For light polarised along c, the ε₂ of the transitions between bands is already over 1 at 0.3 eV, the lowest energy that is looked at, so no onset is given. A clear window, in which it stays under 1 just above the plasmon, is looked for only where the plasmon lies under 5 eV.", "At 633 nm, depending on the polarisation, it reflects 42% across c and 40% along c, a contrast of 2 points.", "Between 0.5 and 5 eV, a small sphere of it in water absorbs with its most prominent peak at 0.73 eV, where its cross-section for each volume is 12 μm² per μm³ and ε is −2.8 + 4.9i for the polarisation that absorbs most. By 5 eV that cross-section has risen further, to 65. The sphere's plasmon needs ε₁ near −3.5 and a small ε₂.", "From 4.03 eV to 4.41 eV, ε₁ is negative for one polarisation and positive for another, and that is the widest of several such stretches. But to count as hyperbolic it has to be larger in size than ε₂ in both, and no such range is 0.05 eV wide. Within that stretch it comes nearest at 4.25 eV, where ε is 0.64 + 8.4i across c and −0.69 + 9.0i along c."]}, "run_times": {"this_property": ["r²SCAN single point with independent-particle optics (5 atoms, 500 k-points, 76 bands, k·p interpolation between the k-points): 49 s on 4 vCPUs (AMD EPYC)."]}}